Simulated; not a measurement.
{"formula": "H9Si3N", "space_group": "P-1", "property": "band gap", "method": {"name": "HSE06, without phonons or spin–orbit coupling, but for the values that name the coupling", "program": "dft", "known_error": "In our tests on crystals of molecules or rare-gas atoms, HSE06's gap was 2 to 4.6 eV narrower than our G₀W₀'s and 3.8 narrower than one measured band gap, though 0.3 above one edge of absorption."}, "notes": ["Coordinates of k are in the reciprocal axes of the conventional cell."], "structure": {"cell": {"a": 6.681, "b": 6.782, "c": 7.748, "alpha": 93.28, "beta": 99.69, "gamma": 119.57}, "sites": [["N", "2i", -0.0008, 0.0148, 0.2515], ["H", "2i", 0.1306, 0.6804, 0.7465], ["H", "2i", 0.2241, 0.4211, 0.148], ["H", "2i", 0.1916, 0.7932, 0.4151], ["H", "2i", 0.1823, 0.7955, 0.1047], ["H", "2i", 0.2367, 0.4231, 0.46], ["H", "2i", 0.3102, 0.4221, 0.8103], ["H", "2i", 0.4153, 0.1765, 0.6573], ["H", "2i", 0.4257, 0.1822, 0.9689], ["H", "2i", 0.4464, 0.148, 0.3151], ["Si", "2i", 0.086, 0.3037, 0.28], ["Si", "2i", 0.2107, 0.9346, 0.2719], ["Si", "2i", 0.2976, 0.1969, 0.7985]], "relaxed_in": "r²SCAN+rVV10", "starting_structure": "a measured one from the Crystallography Open Database"}, "values": {"band_gap_eV": 5.24, "gap_type": "indirect", "valence_top_at": "zone-boundary point k = (0.5, −0.5, 0)", "conduction_bottom_at": "Γ", "least_direct_gap_eV": 5.65, "least_direct_gap_at": "Γ", "band_gap_with_spin_orbit_eV": 5.24}, "ground_state": {"method": "r²SCAN+rVV10", "program": "dft", "energy_above_hull_meV_per_atom": 28, "band_gap_eV": 4.37, "magnetic_order": "none"}, "notes_on_the_results": {"notes": ["Spin–orbit coupling doesn't change the gap in r²SCAN on this structure, and so is taken not to change HSE06's.", "The remaining notes are on the crystal's structure and ground state.", "Its volume ends 9% smaller than in the measured structure from which it began. The calculation leaves out thermal and zero-point expansion."]}, "run_times": {"this_property": ["HSE06 single point with band energies (26 atoms, 18 k-points, bands at 7 k-points): 13 s on 16 vCPUs (AMD EPYC).", "r²SCAN single point, 2 runs (26 atoms): 6 s (48 k-points) and 7 s (144 k-points) on 16 vCPUs (AMD EPYC).", "r²SCAN single point with band energies, 2 runs (26 atoms, 48 k-points): 4 s (bands at 14 k-points) and 9 s (bands at 125 k-points) on 16 vCPUs (AMD EPYC).", "r²SCAN+SOC single point with band energies (26 atoms, 48 k-points, with a search for the band edges over many further k-points): 11 s on 16 vCPUs (AMD EPYC).", "Together these used 13 vCPU-minutes.", "Of these, the runs added for a study of the band edges with spin–orbit coupling (methods run: r²SCAN, r²SCAN+SOC) used 9.9 vCPU-minutes.", "A calculation may also rest on runs that weren't added for it."]}}